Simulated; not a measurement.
{"formula": "Na4Ga3Ge3O12Cl", "space_group": "P-43n", "property": "large polarons", "method": {"name": "r²SCAN, by Fröhlich's model and Feynman's solution of it, from the band masses, the Born charges and the vibrations at Γ", "program": "dft", "known_error": "In our tests on six simple semiconductors and halides, the electrons' coupling lay within 20% of the value that follows from measurements in five (listed by Devreese, arXiv:cond-mat/0004497) and was half of it in CuCl (whose measured phonon we took from memory), and holes, edges of d or f bands and compounds of Pb, Bi or Po weren't tested."}, "notes": ["Masses are in electron masses, at the polar phonons' energy from each band edge, and α is the Fröhlich coupling. The model leaves out short-range forces, which can trap a carrier whatever its α.", "The remaining notes are on the crystal's structure and ground state.", "The gap in r²SCAN is typically 20 to 30% too narrow, by our tests."], "structure": {"cell": {"a": 9.115}, "sites": [["Na", "8e", 0.1694, 0.1694, 0.1694], ["Ga", "6c", 0.25, 0.5, 0], ["Ge", "6d", 0.25, 0, 0.5], ["O", "24i", 0.0826, 0.3618, 0.6454], ["Cl", "2a", 0, 0, 0]], "relaxed_in": "r²SCAN", "starting_structure": "a calculated one from the Materials Cloud three-dimensional crystals database, as copied in the data set Massive Atomic Diversity"}, "values": {"electron_frohlich_coupling": 2.56, "electron_polaron_binding_meV": 134, "electron_polaron_mass_m_e": 0.77, "hole_frohlich_coupling": null, "hole_polaron_binding_meV": null, "hole_polaron_mass_m_e": null, "mean_longitudinal_polar_phonon_meV": 51}, "ground_state": {"method": "r²SCAN", "program": "dft", "energy_above_hull_meV_per_atom": 0, "magnetic_order": "none"}, "notes_on_the_results": {"notes": ["ε∞ is 2.50 and ε₀ is 5.53, and 1/ε∞ − 1/ε₀, as a mean over directions, is 0.219. The longitudinal polar modes that screen most lie between 13 and 106 meV. One mean stands for them only roughly.", "Electrons, at Γ: the conductivity mass is 0.46, and α uses ⟨√m⟩² = 0.45. Summed over the polar modes, α is 2.56, and with a mean phonon of 51 meV the length √(ħ/2mω) is 12.9 Å. The polaron is bound by 134 meV, and its mass is 0.77.", "Holes, at Γ: the conductivity mass is 22, and α uses ⟨√m⟩² = 18, over 3 bands. Summed over the polar modes, α is 16.00, and with a mean phonon of 51 meV the length √(ħ/2mω) is 2.1 Å. The polaron is bound by 1520 meV, and its mass is 23000. The bands' mixing, which is left out, would make the polaron heavier. By direction and band, the masses run from about 3.1 to 160 or more, so one mass stands for them only roughly. The polaron's binding and mass are unsure, since so strongly coupled a carrier may well trap itself and hop, which a large polaron's model doesn't describe. Many carriers would lie further from the edge than the band was followed, so the conductivity mass and the polaron's mass are rough. None of these numbers for the holes counts as a value, since in r²SCAN another valley at M, or a flat stretch of the band, lies within 0.05 eV of their edge, and the model leaves that out.", "Each band within 0.12 eV of an edge is calculated out to 0.4 Å⁻¹ from it, and interpolated smoothly between the calculated directions. The conductivity mass is from the carriers' mean squared speed in those bands, by Boltzmann's weights. Their kT is set to two fifths of the phonons' energy, so that a parabolic band's current would be carried at that energy.", "For the coupling and the range of masses, a band is taken as a parabola in each direction, which understates α and the polaron's mass where it flattens further out. Where it doesn't reach the phonons' energy, the parabola is fitted where it comes nearest to that, and is rough. In the coupling, a split-off band counts by its Boltzmann factor at 300 K, or is left out if it's over 0.04 eV away and flat in some direction. A polaron's mass is the conductivity mass times the factor that Feynman's whole solution gives for the ellipsoid that best fits its band."]}, "run_times": {"this_property": ["r²SCAN DFPT Γ-point phonons, permittivity and Born charges with their ground state (46 atoms, 3×3×3 k-mesh, further k-points of its own for the field's response): 3.5 min on 16 vCPUs (Intel Xeon).", "r²SCAN single point with band energies, 3 runs (46 atoms, 3×3×3 k-mesh): from 26 s (bands at 17 k-points) to 68 s (bands at 49 k-points) on 16 vCPUs (Intel Xeon), summing to 2.3 min.", "Together these used 92 vCPU-minutes."]}}